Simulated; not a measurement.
{"series": "on several surfaces: first AlMe₂(OiPr) monomer binds at X–H and loses Me as CH₄; and in this step O₃ enters the grafted atom's bond to Me", "what_changes": "the surface", "about": "These values are gathered from the members' own records, and the series may have further members that aren't given here. A pair of members is compared in the methods that have both. The methods disagree on it if two put it in opposite orders, each by more than any stated margin, and it's otherwise too close to tell if one is within that margin. Signs are counted likewise. A percentage is null where the mean size is within the margin. Agreement between methods doesn't show that they're right.", "quantities": [{"quantity": "the adsorption energy, in eV", "methods_and_checks": ["Plane-wave PAW DFT on slabs in the DFT code, with no zero-point terms. A learned potential proposed the structures, r²SCAN+rVV10 converged them, and any other method is a single point on those. This sort of step hasn't been checked against measurements. Where 17 of our saddles' energies from the gas were set against experiments, mostly for small molecules on silicon and metals, r²SCAN+rVV10 was off by 0.38 eV on average (70% of their mean size), and too low in 16. On the same structures the error was 0.30 eV (55%) in rev-vdW-DF2, 0.28 eV (51%) in RPBE. RPBE has no dispersion term, so can put a state that dispersion binds, as it does a large adsorbed molecule, far too high. The methods' agreement is therefore also counted without it."], "members": [{"member": "hydroxylated α-Al₂O₃(0001), with 15.3 bridging OH per nm²", "note": "Its own record lists a doubt. Its path starts with one bond already parted, for which no saddle was located. A deeper minimum, in which a bond had already parted, isn't counted. Its barrier is out of a deeper well, in which a bond has already changed.", "r²SCAN+rVV10": -0.47, "HSE06-D3(BJ)": -0.27, "rev-vdW-DF2": -0.45, "RPBE": 0.03}, {"member": "α-cristobalite SiO₂(101) with 4.9 single silanols per nm²", "note": "Its own record lists a doubt.", "r²SCAN+rVV10": -0.32, "HSE06-D3(BJ)": -0.13, "rev-vdW-DF2": -0.24, "RPBE": 0.22}], "agreement": {"margin": 0.03, "all methods but RPBE": {"on_each_member's_sign": {"agree": 2, "disagree": 0}, "on_each_pair's_order": {"agree": 1, "disagree": 0}}, "all methods": {"on_each_member's_sign": {"agree": 0, "disagree": 1, "too_close_to_tell": 1}, "on_each_pair's_order": {"agree": 1, "disagree": 0}}, "HSE06-D3(BJ) against r²SCAN+rVV10": {"on_each_member's_sign": {"agree": 2, "disagree": 0}, "on_each_pair's_order": {"agree": 1, "disagree": 0}, "mean_difference": 0.195, "mean_absolute_difference_as_percent_of_the_mean_size": 49.4, "mean_absolute_difference_in_changes_between_members_as_percent_of_their_mean_size": 6.7}, "rev-vdW-DF2 against r²SCAN+rVV10": {"on_each_member's_sign": {"agree": 2, "disagree": 0}, "on_each_pair's_order": {"agree": 1, "disagree": 0}, "mean_difference": 0.05, "mean_absolute_difference_as_percent_of_the_mean_size": 12.7, "mean_absolute_difference_in_changes_between_members_as_percent_of_their_mean_size": 40.0}, "RPBE against r²SCAN+rVV10": {"on_each_member's_sign": {"agree": 0, "disagree": 1, "too_close_to_tell": 1}, "on_each_pair's_order": {"agree": 1, "disagree": 0}, "mean_difference": 0.52, "mean_absolute_difference_as_percent_of_the_mean_size": 131.6, "mean_absolute_difference_in_changes_between_members_as_percent_of_their_mean_size": 26.7}}}, {"quantity": "the reaction energy, in eV", "methods_and_checks": ["Plane-wave PAW DFT on slabs in the DFT code, with no zero-point terms. A learned potential proposed the structures, r²SCAN+rVV10 converged them, and any other method is a single point on those. This sort of step hasn't been checked against measurements. Where 17 of our saddles' energies from the gas were set against experiments, mostly for small molecules on silicon and metals, r²SCAN+rVV10 was off by 0.38 eV on average (70% of their mean size), and too low in 16. On the same structures the error was 0.30 eV (55%) in rev-vdW-DF2, 0.28 eV (51%) in RPBE. RPBE has no dispersion term, so can put a state that dispersion binds, as it does a large adsorbed molecule, far too high. The methods' agreement is therefore also counted without it."], "members": [{"member": "hydroxylated α-Al₂O₃(0001), with 15.3 bridging OH per nm²", "note": "Its own record lists a doubt. A deeper minimum, in which a bond had already parted, isn't counted. Its barrier is out of a deeper well, in which a bond has already changed.", "r²SCAN+rVV10": -3.71, "HSE06-D3(BJ)": -3.61, "rev-vdW-DF2": -3.39, "RPBE": -2.68, "ωB97M-V": -3.91}, {"member": "α-cristobalite SiO₂(101) with 4.9 single silanols per nm²", "note": "Its own record lists a doubt.", "r²SCAN+rVV10": -3.5, "HSE06-D3(BJ)": -3.38, "rev-vdW-DF2": -3.19, "RPBE": -2.5}], "agreement": {"margin": 0.03, "all methods but RPBE": {"on_each_member's_sign": {"agree": 2, "disagree": 0}, "on_each_pair's_order": {"agree": 1, "disagree": 0}}, "all methods": {"on_each_member's_sign": {"agree": 2, "disagree": 0}, "on_each_pair's_order": {"agree": 1, "disagree": 0}}, "HSE06-D3(BJ) against r²SCAN+rVV10": {"on_each_member's_sign": {"agree": 2, "disagree": 0}, "on_each_pair's_order": {"agree": 1, "disagree": 0}, "mean_difference": 0.11, "mean_absolute_difference_as_percent_of_the_mean_size": 3.1, "mean_absolute_difference_in_changes_between_members_as_percent_of_their_mean_size": 9.5}, "rev-vdW-DF2 against r²SCAN+rVV10": {"on_each_member's_sign": {"agree": 2, "disagree": 0}, "on_each_pair's_order": {"agree": 1, "disagree": 0}, "mean_difference": 0.315, "mean_absolute_difference_as_percent_of_the_mean_size": 8.7, "mean_absolute_difference_in_changes_between_members_as_percent_of_their_mean_size": 4.8}, "RPBE against r²SCAN+rVV10": {"on_each_member's_sign": {"agree": 2, "disagree": 0}, "on_each_pair's_order": {"agree": 1, "disagree": 0}, "mean_difference": 1.01, "mean_absolute_difference_as_percent_of_the_mean_size": 28.2, "mean_absolute_difference_in_changes_between_members_as_percent_of_their_mean_size": 14.3}}}]}